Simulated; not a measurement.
{"formula": "MgZrAg2", "space_group": "P4/mmm", "property": "orbital make-up of the electronic states", "method": {"name": "r²SCAN, with Löwdin's projections of the states", "program": "our DFT code", "known_error": "In our tests on 61 crystals, our DFT code and VASP agreed within 0.05 eV on a centre and 1 point on a share nine times in ten, but another choice of orbitals often changes a share by 10 to 60% of itself, and typically moves a centre by 0.1 eV, or by 0.3 for an early metal's d and 0.7 for a metal's p."}, "notes": ["Our DFT code projects the states on free atoms' orbitals, made orthogonal by Löwdin's method, and our own script averages over energy, so counts and shares are approximate.", "A shell's centre is the mean energy of the middle 80% of its filled states, over all its element's atoms, and its marks are the means around their 10% and 90% points. Its count includes its share of the bonds, so a formally empty shell has one too.", "Energies are from the Fermi level, and states are counted down to −12 eV, or −17 for Zr 4d. A shell may have gaps between its marks, so its centre is a mean and needn't be a level. Weight in a distant band can pull a mark far out, and the centre too.", "Densities of states are of both spins, and are converged to about 5%, except beside narrow peaks and in dips. Those at the Fermi level are averaged over about 0.1 eV, so beside a steep edge they take in its tail.", "The remaining notes are on the crystal's structure and ground state.", "r²SCAN can give a metal moments that are too large, or that the real one lacks, and can choose the wrong order."], "caution": "Some of these results are doubtful; see the notes after them.", "structure": {"cell": {"a": 3.19, "c": 7.482}, "sites": [["Mg", "1a", 0, 0, 0], ["Zr", "1b", 0, 0, 0.5], ["Ag", "2h", 0.5, 0.5, 0.2333]], "relaxed_in": "r²SCAN", "starting_structure": "a calculated one from the Alexandria database"}, "values": {"filled_shells": {"Zr 4d": {"electrons_per_atom": 3.2, "centre_eV": -1.69, "lower_mark_eV": -5.3, "upper_mark_eV": -0.3}, "Ag 4d": {"electrons_per_atom": 9.8, "centre_eV": -5.27, "lower_mark_eV": -5.9, "upper_mark_eV": -4.5}}, "states_at_the_fermi_level_per_eV_per_atom": 0.56, "mean_states_per_eV_per_atom_in_ranges_from_the_fermi_level": {"−1.5 to 0 eV": 0.57, "−0.3 to 0 eV": 0.59, "0 to 0.3 eV": 0.56, "0 to 1.5 eV": 0.5}, "shares_at_the_fermi_level_percent": {"Zr 4d": 54, "Ag 4d": 6, "the rest": 40}, "states_at_the_fermi_level_per_eV_per_atom_of_its_element": {"Zr 4d": 1.22, "Ag 4d": 0.063}}, "ground_state": {"method": "r²SCAN", "program": "our DFT code", "energy_above_hull_meV_per_atom": 61, "magnetic_order": "ferromagnetic", "kind_of_order_is_decided_in_this_method": false}, "notes_on_the_results": {"notes": ["Within 1.5 eV of the Fermi level the density of states, per eV and atom and averaged over about 0.1 eV, is highest (0.62) at −0.85 eV. It stays above half of that from −2.43 to +1.48 eV, which reaches beyond those 1.5 eV. Within 1.5 eV of the Fermi level it is lowest (0.30) at the upper end of that range.", "The rest of the states lies in shells that aren't named, such as most elements' outer s, or in no orbital, as between the atoms. At the Fermi level it is so large that the named shells are a poor description. Most metals' empty p shells aren't projected on, so their neighbours' counts and shares take in part of that weight.", "The remaining notes are on the crystal's structure and ground state.", "The crystal's relaxation began in space group Pmmm with 4 atoms in the primitive cell, and ended within 0.03 Å of the higher symmetry of space group P4/mmm.", "Another structure of this formula, one built by analogy with a form of MgZrAu₂, in space group Fm-3m, lies 24 meV per atom below the crystal.", "The magnetic order is undecided, since the lowest states are too close to rank with confidence."]}, "run_times": {"this_property": ["Our DFT code, r²SCAN single point with density of states (4 atoms, 605 k-points, 3,969-point k-mesh for the density of states, spin-polarised): 33 s on 16 vCPUs (Intel Xeon)."]}}